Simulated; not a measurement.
{"formula": "Nb3AlB8", "space_group": "P6/mmm", "property": "orbital make-up of the electronic states", "method": {"name": "r²SCAN, with Löwdin's projections of the states", "program": "our DFT code", "known_error": "In our tests on 61 crystals, our DFT code and VASP agreed within 0.05 eV on a centre and 1 point on a share nine times in ten, but another choice of orbitals often changes a share by 10 to 60% of itself, and typically moves a centre by 0.1 eV, or by 0.3 for an early metal's d and 0.7 for a metal's p."}, "notes": ["Our DFT code projects the states on free atoms' orbitals, made orthogonal by Löwdin's method, and our own script averages over energy, so counts and shares are approximate.", "A shell's centre is the mean energy of the middle 80% of its filled states, over all its element's atoms, and its marks are the means around their 10% and 90% points. Its count includes its share of the bonds, so a formally empty shell has one too.", "Energies are from the Fermi level, and states are counted down to −17 eV. A shell may have gaps between its marks, so its centre is a mean and needn't be a level. Weight in a distant band can pull a mark far out, and the centre too.", "Densities of states are of both spins, and are converged to about 5%, except beside narrow peaks and in dips. Those at the Fermi level are averaged over about 0.1 eV, so beside a steep edge they take in its tail.", "The rest of the states lies in shells that aren't named, such as most elements' outer s, or in no orbital, as between the atoms. Most metals' empty p shells aren't projected on, so their neighbours' counts and shares take in part of that weight."], "values": {"filled_shells": {"Nb 4d": {"electrons_per_atom": 4.1, "centre_eV": -4.29, "lower_mark_eV": -9.6, "upper_mark_eV": -0.7}, "Al 3p": {"electrons_per_atom": 1.4, "centre_eV": -8.69, "lower_mark_eV": -13.8, "upper_mark_eV": -3.4}, "B 2p": {"electrons_per_atom": 2.6, "centre_eV": -5.98, "lower_mark_eV": -10.8, "upper_mark_eV": -2.6}}, "states_at_the_fermi_level_per_eV_per_atom": 0.27, "mean_states_per_eV_per_atom_in_ranges_from_the_fermi_level": {"−1.5 to 0 eV": 0.18, "−0.3 to 0 eV": 0.24, "0 to 0.3 eV": 0.23, "0 to 1.5 eV": 0.32}, "shares_at_the_fermi_level_percent": {"Nb 4d": 71, "B 2p": 24, "Al 3p": 1, "the rest": 5}, "states_at_the_fermi_level_per_eV_per_atom_of_its_element": {"Nb 4d": 0.76, "Al 3p": 0.031, "B 2p": 0.095}}, "structure": {"cell": {"a": 3.05, "c": 13.531}, "sites": [["Nb", "1a", 0, 0, 0], ["Nb", "2e", 0, 0, 0.2464], ["Al", "1b", 0, 0, 0.5], ["B", "4h", "1/3", "2/3", 0.1247], ["B", "4h", "1/3", "2/3", 0.3806]], "relaxed_in": "r²SCAN", "starting_structure": "a calculated one, made by putting other elements into a structure from the Materials Project or the Crystallography Open Database and relaxing it with the learned potential PET-OMat"}, "ground_state": {"method": "r²SCAN", "program": "our DFT code", "energy_above_hull_meV_per_atom": 43, "magnetic_order": "none"}, "notes_on_the_results": {"notes": ["Within 1.5 eV of the Fermi level the density of states, per eV and atom and averaged over about 0.1 eV, is highest (0.41) at +0.85 eV. Within 1.5 eV of the Fermi level it is lowest (0.11) at −1.15 eV."]}, "run_times": {"this_property": ["Our DFT code, r²SCAN single point with density of states (12 atoms, 507 k-points, 3,125-point k-mesh for the density of states): 10 s on 16 vCPUs (AMD EPYC)."]}}